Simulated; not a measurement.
{"formula": "C16H8F6O2", "space_group": "P2_1/c", "property": "orbital make-up of the electronic states", "method": {"name": "r²SCAN+rVV10, with Löwdin's projections of the states", "program": "our DFT code", "known_error": "In our tests on 61 crystals, our DFT code and VASP agreed within 0.05 eV on a centre and 1 point on a share nine times in ten, but another choice of orbitals often changes a share by 10 to 60% of itself, and typically moves a centre by 0.1 eV, or by 0.3 for an early metal's d and 0.7 for a metal's p."}, "notes": ["Our DFT code projects the states on free atoms' orbitals, made orthogonal by Löwdin's method, and our own script averages over energy, so counts and shares are approximate.", "A shell's centre is the mean energy of the middle 80% of its filled states, over all its element's atoms, and its marks are the means around their 10% and 90% points. Its count includes its share of the bonds, so a formally empty shell has one too.", "Energies are from the valence-band top, and states are counted down to −12 eV. A shell may have gaps between its marks, so its centre is a mean and needn't be a level. Weight in a distant band can pull a mark far out, and the centre too.", "The shares of the highest filled and the lowest empty state are means over any states that are degenerate with them. Those within 0.3 eV can differ, since a flatter band nearby can outweigh that state.", "The rest of the states lies in shells that aren't named, such as most elements' outer s, or in no orbital, as between the atoms.", "The remaining notes are on the crystal's structure and ground state.", "In a crystal of molecules, the gap in r²SCAN+rVV10 was typically 35 to 45% narrower than by G₀W₀ in our tests."], "caution": "Some of these results are doubtful; see the notes after them.", "values": {"filled_shells": {"C 2p": {"electrons_per_atom": 2.6, "centre_eV": -5.54, "lower_mark_eV": -10.3, "upper_mark_eV": -1.4}, "H 1s": {"electrons_per_atom": 0.6, "centre_eV": -6.74, "lower_mark_eV": -10.7, "upper_mark_eV": -3.8}, "O 2p": {"electrons_per_atom": 4.6, "centre_eV": -5.82, "lower_mark_eV": -10.1, "upper_mark_eV": -2.4}, "F 2p": {"electrons_per_atom": 5.1, "centre_eV": -6.19, "lower_mark_eV": -9.7, "upper_mark_eV": -4.3}}, "shares_within_0.3_eV_of_the_valence_band_top_percent": {"C 2p": 89, "O 2p": 9, "F 2p": 1, "the rest": 1}, "shares_within_0.3_eV_of_the_conduction_band_bottom_percent": {"C 2p": 95, "O 2p": 1, "the rest": 4}, "shares_of_the_highest_filled_state_percent": {"C 2p": 89, "O 2p": 9, "F 2p": 1, "the rest": 1}, "shares_of_the_lowest_empty_state_percent": {"C 2p": 95, "O 2p": 1, "the rest": 4}}, "structure": {"cell": {"a": 13.538, "b": 4.847, "c": 10.651, "beta": 112.31}, "sites": [["C", "4e", 0.0368, 0.0803, 0.0238], ["C", "4e", 0.114, 0.0408, 0.6801], ["C", "4e", 0.1199, 0.2284, 0.5823], ["C", "4e", 0.1949, 0.6505, 0.2395], ["C", "4e", 0.2082, 0.215, 0.5444], ["C", "4e", 0.2813, 0.662, 0.2004], ["C", "4e", 0.2872, 0.0199, 0.6019], ["C", "4e", 0.3814, 0.0071, 0.561], ["H", "4e", 0.0175, 0.6145, 0.2568], ["H", "4e", 0.1887, 0.7068, 0.8148], ["H", "4e", 0.2136, 0.1423, 0.9692], ["H", "4e", 0.3438, 0.6877, 0.746], ["O", "4e", 0.0268, 0.0564, 0.7129], ["F", "4e", 0.3621, 0.1343, 0.4413], ["F", "4e", 0.4091, 0.7449, 0.5478], ["F", "4e", 0.4684, 0.1293, 0.6529]], "relaxed_in": "r²SCAN+rVV10", "starting_structure": "a measured one from the Crystallography Open Database"}, "ground_state": {"method": "r²SCAN+rVV10", "program": "our DFT code", "energy_above_hull_meV_per_atom": 293, "magnetic_order": "none"}, "notes_on_the_results": {"notes": ["What a shell has below the lowest energy that is counted, as in the 2s bands of N, O and F, is left out, so its count can be short. That limit may run through a band here, so the marks and centres of C 2p, H 1s and O 2p may depend on it.", "The remaining notes are on the crystal's structure and ground state.", "Its volume ends 5% smaller than in the measured structure from which it began. The calculation leaves out thermal and zero-point expansion."]}, "run_times": {"this_property": ["Our DFT code, r²SCAN+rVV10 single point with density of states (64 atoms, 45 k-points, 360-point k-mesh for the density of states): 3.0 min on 16 vCPUs (Intel Xeon)."]}}